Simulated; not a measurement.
{"formula": "Ba3Bi6GeSe13", "space_group": "P2_1/m", "property": "Bader charges", "method": {"name": "r²SCAN+rVV10, with Bader's analysis of the density", "program": "our DFT code", "known_error": "In our tests on over 100 crystals, our DFT code's and VASP's mean charges of an element differed by 0.01 e in the median, and by about 0.3 e at most, in perchlorates, where our DFT code's match a calculation with all the electrons."}, "notes": ["Sites are numbered by element in the order of the structure's list, and are given only where an element's atoms differ by 0.05 e or more.", "A Bader charge is not an oxidation state: in a salt it's usually smaller, and in an alloy it also counts how the atoms share the space.", "Our own script averages the atoms' charges, and gives any maximum of the density on a bond between two like atoms of a non-metal or metalloid to those atoms.", "The values leave out spin–orbit coupling.", "The remaining notes are on the crystal's structure and ground state.", "The ground state's band edges weren't searched for again with spin–orbit coupling, so its gap with that may be too wide. The ground state's two gaps alone don't show whether spin–orbit coupling has inverted the bands.", "Without spin–orbit coupling, the gap in r²SCAN+rVV10 of a compound of Pb, Bi or Po can be far wider than the real one, as it is in PbTe and Bi₂Te₃.", "With spin–orbit coupling a gap in r²SCAN+rVV10 is usually too narrow, unless the bands are inverted, so it needn't be nearer the real one than the gap without."], "values": {"mean_charges_e": {"Ba": 1.45, "Bi": 1.12, "Ge": 0.79, "Se": -0.91}, "charges_of_unlike_sites_e": {"Bi1": 1.09, "Bi2": 1.18, "Bi3": 1.11, "Bi4": 1.1, "Bi5": 1.14, "Bi6": 1.11, "Se1": -0.96, "Se2": -1.1, "Se3": -0.86, "Se4": -0.92, "Se5": -0.88, "Se6": -0.86, "Se7": -0.78, "Se8": -0.86, "Se9": -0.94, "Se10": -0.94, "Se11": -1.07, "Se12": -0.86, "Se13": -0.87}, "mean_basin_volumes_Å3": {"Ba": 26.9, "Bi": 24.4, "Ge": 19.1, "Se": 33.0}}, "structure": {"cell": {"a": 17.258, "b": 4.25, "c": 18.424, "beta": 90.49}, "sites": [["Ba", "2e", 0.0182, 0.25, 0.3432], ["Ba", "2e", 0.2403, 0.25, 0.1754], ["Ba", "2e", 0.7477, 0.25, 0.2665], ["Bi", "2e", 0.1744, 0.25, 0.5238], ["Bi", "2e", 0.402, 0.25, 0.9727], ["Bi", "2e", 0.4204, 0.25, 0.5796], ["Bi", "2e", 0.6695, 0.25, 0.6207], ["Bi", "2e", 0.8098, 0.25, 0.044], ["Bi", "2e", 0.9898, 0.25, 0.8831], ["Ge", "2e", 0.4863, 0.25, 0.253], ["Se", "2e", 0.1069, 0.25, 0.0351], ["Se", "2e", 0.1274, 0.25, 0.6648], ["Se", "2e", 0.2253, 0.25, 0.3584], ["Se", "2e", 0.268, 0.25, 0.8744], ["Se", "2e", 0.4022, 0.25, 0.7256], ["Se", "2e", 0.4604, 0.25, 0.4062], ["Se", "2e", 0.5136, 0.25, 0.0989], ["Se", "2e", 0.6232, 0.25, 0.7616], ["Se", "2e", 0.6855, 0.25, 0.9459], ["Se", "2e", 0.6945, 0.25, 0.4438], ["Se", "2e", 0.892, 0.25, 0.7679], ["Se", "2e", 0.9214, 0.25, 0.175], ["Se", "2e", 0.9251, 0.25, 0.5149]], "relaxed_in": "r²SCAN+rVV10", "starting_structure": "a guess, made by putting other elements into another crystal's structure, and relaxing or resizing it with learned potentials"}, "ground_state": {"method": "r²SCAN+rVV10", "program": "our DFT code", "energy_above_hull_meV_per_atom": 9, "magnetic_order": "none"}, "run_times": {"this_property": ["Our DFT code, r²SCAN+rVV10 single point with Bader charges (46 atoms, 32 k-points): 2.4 min on 16 vCPUs (Intel Xeon)."]}}